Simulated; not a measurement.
{"material": "amorphous Si₄₂Mg₃₄Sc₂₄ oxide", "family": "silicate, aluminate and oxynitride glasses", "design": {"Al": 0, "Mg": 34, "Sr": 0, "La": 0, "Y": 0, "Sc": 24, "Ta": 0, "Ti": 0, "nitrogen": 0}, "nominal_atomic_percent": {"Si": 16.54, "Mg": 13.39, "Sc": 9.45, "O": 60.63}, "method": "A learned potential (a NEP fitted to r²SCAN) cooled 16 melts of about 402 atoms from 3804 K at 7 K/ps in LAMMPS. Anions were kept from pairing in the melts, and any percentage of N in the name is of the anions. The densities and neighbours are the potential's, at 300 K, over the 16 that stayed amorphous. The mean coordination counts the anions around a cation, which lie within 2.7 Å of Mg, 2.75 Å of Sc and 2.1 Å of Si. The neighbours are counted in the same way. The rest are means over small cells, which the potential quenched faster. r²SCAN in the DFT code relaxed the atoms without spin, in a cell whose volume the potential had set, and HSE06 was run on the result. A gap lies between a cell's highest filled and lowest empty levels at Γ, so tail and defect states count. The formation energy is from the elements' crystals and O₂ and N₂ molecules, with no correction. The quench is many orders of magnitude faster than any real melt's, and the glass has no hydrogen or pores, so a deposited film may be denser or lighter. This composition may crystallise or unmix when it is really melted.", "check_against_measurements": {"summary": "This method's density was compared with 56 measurements on bulk silicate, aluminate and oxynitride glasses, of which 23 were new after the potential's last refit. It was 4% low on average and 11% low at worst, in the only glass with Ta, and a change between two glasses was off by 3.7% (root mean square). Only one glass had Ti, and every one with nitrogen also had Mg, Sr, Sc, Y or La. The number density is the same quantity over the known mean mass, so it has the same errors. No deposited film was compared, and nor was any gap, formation energy or coordination number.", "properties": {"density": {"bar": "met", "least_change_taken_as_resolved": "8%"}, "number density": {"bar": "met", "least_change_taken_as_resolved": "8%"}}}, "density_g_per_cm3": {"mean": 2.897, "standard_error": 0.009}, "atoms_per_nm3": {"mean": 79.864, "standard_error": 0.242}, "mean_coordination": {"mean": 4.727, "standard_error": 0.013}, "formation_energy_ev_per_atom": {"mean": -3.1, "standard_error": 0.009}, "r2scan_gap_ev": {"mean": 4.303, "standard_error": 0.064}, "hse06_gap_ev": {"mean": 5.462, "standard_error": 0.054}, "each_glass_density_g_per_cm3": [2.882, 2.911, 2.908, 2.856, 2.915, 2.927, 2.915, 2.908, 2.959, 2.892, 2.938, 2.884, 2.856, 2.92, 2.822, 2.865], "neighbours": {"Mg": {"O": {"number": 4.892, "distance_angstrom": 2.092}}, "Sc": {"O": {"number": 5.758, "distance_angstrom": 2.157}}, "Si": {"O": {"number": 4.004, "distance_angstrom": 1.636}}}, "small_cells": {"asked": 6, "relaxed": 6, "with_hse06": 6, "whose_relaxation_ended_early": 0, "with_crystalline_order": 0}, "run_times": ["a learned potential's quench at 7 K/ps in LAMMPS, 4 melts to a run, 4 runs (399 to 401 atoms): 3,436 to 3,736 s each on 4 vCPUs (Intel Xeon).", "a learned potential's quench of 6 small cells in LAMMPS (81 atoms): 203 s on 4 vCPUs (AMD EPYC).", "r²SCAN relaxation, 6 runs (79 to 84 atoms): 15 to 58 s each on 16 vCPUs (AMD EPYC, Intel Xeon).", "r²SCAN single point, 6 runs (79 to 84 atoms): 6 to 9 s each on 16 vCPUs (AMD EPYC, Intel Xeon).", "HSE06 single point, 6 runs (79 to 84 atoms): 12 to 19 s each on 16 vCPUs (AMD EPYC, Intel Xeon)."]}